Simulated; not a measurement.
{"formula": "Ag8GeS6", "space_group": "Pna2_1", "property": "point defect", "of": {"defect": "Fe on Ge's site"}, "method": {"name": "DD-RSH-CAM supercell at one k-point, with the atoms held where r²SCAN left them after a search in PBEsol, and corrected for its size", "program": "VASP 6.6.1, with our DFT code for the band gap and the permittivities, and pydefect 0.10.1 for the correction", "known_error": "Only four levels of V to Ni in semiconductors were checked, which were 0.5 eV from measured ones on average and up to 1.2."}, "notes": ["Only the nearest neighbours are listed, so longer bonds may be left out.", "The remaining notes are on the crystal's structure and ground state.", "r²SCAN puts Cu's and Ag's filled d levels too high, so such a compound's gap is typically 0.6 to 1.1 eV too narrow, and can close."], "caution": "Some of these results are doubtful; see the notes after them.", "structure": {"cell": {"a": 15.187, "b": 7.489, "c": 10.618}, "sites": [["Ag", "4a", 0.0137, 0.0175, 0], ["Ag", "4a", 0.059, 0.2337, 0.2236], ["Ag", "4a", 0.0683, 0.5725, 0.9048], ["Ag", "4a", 0.0911, 0.6064, 0.5825], ["Ag", "4a", 0.1324, 0.2698, 0.7582], ["Ag", "4a", 0.2234, 0.0057, 0.9714], ["Ag", "4a", 0.2305, 0.8765, 0.5755], ["Ag", "4a", 0.2407, 0.6353, 0.7945], ["Ge", "4a", 0.1234, 0.7317, 0.2372], ["S", "4a", 0.004, 0.7274, 0.1164], ["S", "4a", 0.1139, 0.8259, 0.7549], ["S", "4a", 0.1204, 0.2709, -0.0056], ["S", "4a", 0.1217, 0.4942, 0.3631], ["S", "4a", 0.1276, 0.9727, 0.3612], ["S", "4a", 0.2402, 0.7286, 0.1125]], "relaxed_in": "r²SCAN", "starting_structure": "a measured one from the Crystallography Open Database"}, "values": {"host_band_gap_eV": 1.76, "stable_charges": null, "transition_levels": [{"charges": "+1/0", "above_valence_band_eV": null, "below_conduction_band_eV": null}, {"charges": "0/-1", "above_valence_band_eV": 0.26, "below_conduction_band_eV": 1.51}]}, "ground_state": {"method": "r²SCAN", "program": "our DFT code", "energy_above_hull_meV_per_atom": 0, "magnetic_order": "none"}, "notes_on_the_results": {"notes": ["Charges from +2 to −4 were calculated, in a supercell of 120 atoms whose images lie 13.0 Å apart. There, at one mean-value k-point, away from Γ, VASP relaxed 40 defect structures with PBEsol, and then, with r²SCAN, the best at each charge that the defect held. A relaxation stops, often at its first step in the second functional, once it is predicted to gain under 4 meV more in the first or 8 meV in the second, and that gain is counted. One that runs out of steps may have up to 50 meV left. The size correction (after Kumagai and Oba) uses a static permittivity taken as 13.6 to 17.6 by axis. In our DFT code's perturbation theory with r²SCAN a polar vibration is too near zero in frequency to fix the permittivity, and that vibration is taken as real and very soft.", "VASP then ran DD-RSH-CAM on five of the defect's structures and on the perfect cell, with the atoms held. Those are the states that were stable in r²SCAN or might become so, with any other spin that lay lowest in PBEsol but that neither of the two could hold, and the hybrid hasn't tested any other charge. The valence-band top is the perfect cell's highest level, moved by r²SCAN's step from its k-point to the true top, and the gap of 1.8 eV is DD-RSH-CAM's by our DFT code. DD-RSH-CAM's share of exact exchange falls from 100% at short range to 12% at long range, which is the inverse of the crystal's electronic permittivity, and is half way between at 0.4 Å.", "A carrier is widely spread in the hybrid. In so small a cell its exchange with itself and the size correction then make its level too deep, so that isn't settled.", "As the Fermi level rises through the gap, the defect's charge seems to go from +1 to 0, then −1. (+1/0) isn't settled, and came out 0.11 eV above the valence-band top and 1.65 eV below the conduction-band bottom. (0/−1) lies 0.26 eV above the valence-band top and 1.51 eV below the conduction-band bottom.", "Counting from the valence-band top, the study from r²SCAN's energies, in HSE06's gap of 1.5 eV, has (0/−1) at 0.69 eV. That puts (0/−1) 0.84 eV below HSE06's conduction-band bottom.", "At a charge of −1, with five unpaired electrons and 89% of the atoms' spin on one Fe, it has 4 S at 2.27 Å, where Ge had 4 S at 2.22 Å. At a charge of 0, with four unpaired electrons and 89% of the atoms' spin on one Fe, it has 4 S at 2.23 to 2.26 Å, where Ge had 4 S at 2.22 Å, and one Ag atom has moved 1.1 Å towards the defect's site. At a charge of +1, with three unpaired electrons and 80% of the atoms' spin on one Fe, it has 4 S at 2.20 to 2.22 Å, where Ge had 4 S at 2.22 Å, and one Ag atom has moved 1.0 Å towards the defect's site.", "At a charge of +2, DD-RSH-CAM leaves a force of 1.4 eV/Å, net of any in the perfect cell, on an atom of a localised state that misses being stable by 0.05 eV, so that state might gain up to some tenths of an eV by relaxing. At a charge of +1 a carrier has a wide orbital, which in so small a cell gains up to 0.17 eV too much by exchange with itself, so it may be bound that much less.", "At a charge of −4 at least one starting structure didn't settle, or rearranged the whole cell, and is left out. Where Fe has a partly filled d or f shell, its levels are less sure, since its structures and spins come from semilocal functionals, and a hybrid too can misplace such a shell."]}, "run_times": {"this_property": ["Our DFT code, r²SCAN DFPT permittivity and Born charges with their ground state (60 atoms, 24 k-points, 90-point k-mesh for the density and further k-points of its own for the field's response): 38 min on 32 vCPUs (Intel Xeon).", "Our DFT code, RPA@r²SCAN dielectric matrix at one q-point with its ground state (60 atoms, 2 k-points, 5,038 empty bands, 100 eV screening cutoff): 12 min on 16 vCPUs (AMD EPYC).", "Our DFT code, DD-RSH-CAM single point (60 atoms, 4 k-points): 12 min on 32 vCPUs (Intel Xeon).", "Our DFT code, r²SCAN single point (60 atoms, 12 k-points): 22 s on 16 vCPUs (AMD EPYC).", "Our DFT code, HSE06 single point (60 atoms, 4 k-points): 5.1 min on 32 vCPUs (AMD EPYC).", "Our DFT code, r²SCAN single point with band energies (60 atoms, 16 k-points, bands at 4 k-points): 32 s on 16 vCPUs (AMD EPYC).", "Our DFT code, r²SCAN DFPT Γ-point phonons, permittivity and Born charges with their ground state (60 atoms, 24 k-points, 90-point k-mesh for the density and further k-points of its own for the field's response): 20 min on 32 vCPUs (AMD EPYC).", "pydefect, finite-size charge corrections, 46 runs: 2 to 4 s each on 4 vCPUs, summing to 2.1 min.", "Its runs, timed or not, include those on the perfect crystal, and the semilocal search for the defect's structures."]}}